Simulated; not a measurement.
{"series": "recombinative desorption, as the crystal changes (reaction: H* + H* → H₂(g); face: (001)-2×1; cover of the other sites: H; strain: that of growth on Si; at neighbouring atoms of two dimers in one row (Ge–H and Ge–H))", "what_changes": "the crystal", "about": "These values are gathered from the members' own records, and the series may have further members that aren't given here. A pair of members is compared in the methods that have both. The methods disagree on it if two put it in opposite orders, each by more than any stated margin, and it's otherwise too close to tell if one is within that margin. Signs are counted likewise. A percentage is null where the mean size is within the margin. Agreement between methods doesn't show that they're right.", "quantities": [{"quantity": "the barrier from the lowest earlier minimum on the surface to the saddle, in eV", "methods_and_checks": ["Plane-wave PAW DFT on slabs in the DFT code, with no zero-point terms. A learned potential proposed the structures, r²SCAN+rVV10 converged them, and any other method is a single point on those. This sort of step missed our check against measurements. Against 6 measured barriers to the desorption of H₂ from Si, Ge and diamond, and of HCl and HBr from Ge, with zero-point terms added and the lowest of our mechanisms for each, r²SCAN+rVV10 was off by 0.33 eV on average (15% of their mean size), and too high in 4. On the same structures the error was 0.34 eV (15%) in HSE06-D3(BJ), 0.43 eV (19%) in rev-vdW-DF2, 0.49 eV (21%) in RPBE. Of 8 differences over 0.3 eV between those cases, r²SCAN+rVV10 had the right sign in 8, and was off by 0.63 eV (39%) on average. Most of the references rest on desorption peaks with an assumed prefactor, and are uncertain by about 15%. The largest misses, on diamond, are each for one mechanism. RPBE has no dispersion term, so can put a state that dispersion binds, as it does a large adsorbed molecule, far too high. The methods' agreement is therefore also counted without it."], "members": [{"member": "Si", "r²SCAN+rVV10": 1.69, "HSE06-D3(BJ)": 1.73, "rev-vdW-DF2": 1.37, "RPBE": 1.41}, {"member": "Si₀.₅Ge₀.₅", "note": "The path rises with no saddle."}, {"member": "Si₀.₇₅Ge₀.₂₅", "r²SCAN+rVV10": 1.69, "HSE06-D3(BJ)": 1.73, "rev-vdW-DF2": 1.35, "RPBE": 1.4}], "agreement": {"margin": 0.03, "all methods but RPBE": {"on_each_member's_sign": {"agree": 2, "disagree": 0}, "on_each_pair's_order": {"agree": 0, "disagree": 0, "too_close_to_tell": 1}}, "all methods": {"on_each_member's_sign": {"agree": 2, "disagree": 0}, "on_each_pair's_order": {"agree": 0, "disagree": 0, "too_close_to_tell": 1}}, "HSE06-D3(BJ) against r²SCAN+rVV10": {"on_each_member's_sign": {"agree": 2, "disagree": 0}, "on_each_pair's_order": {"agree": 0, "disagree": 0, "too_close_to_tell": 1}, "mean_difference": 0.04, "mean_absolute_difference_as_percent_of_the_mean_size": 2.4, "mean_absolute_difference_in_changes_between_members_as_percent_of_their_mean_size": null}, "rev-vdW-DF2 against r²SCAN+rVV10": {"on_each_member's_sign": {"agree": 2, "disagree": 0}, "on_each_pair's_order": {"agree": 0, "disagree": 0, "too_close_to_tell": 1}, "mean_difference": -0.33, "mean_absolute_difference_as_percent_of_the_mean_size": 19.5, "mean_absolute_difference_in_changes_between_members_as_percent_of_their_mean_size": null}, "RPBE against r²SCAN+rVV10": {"on_each_member's_sign": {"agree": 2, "disagree": 0}, "on_each_pair's_order": {"agree": 0, "disagree": 0, "too_close_to_tell": 1}, "mean_difference": -0.285, "mean_absolute_difference_as_percent_of_the_mean_size": 16.9, "mean_absolute_difference_in_changes_between_members_as_percent_of_their_mean_size": null}}}, {"quantity": "the largest rise on the whole way from the reactants to the products, any desorption included, in eV", "methods_and_checks": ["Plane-wave PAW DFT on slabs in the DFT code, with no zero-point terms. A learned potential proposed the structures, r²SCAN+rVV10 converged them, and any other method is a single point on those. This sort of step missed our check against measurements. Against 6 measured barriers to the desorption of H₂ from Si, Ge and diamond, and of HCl and HBr from Ge, with zero-point terms added and the lowest of our mechanisms for each, r²SCAN+rVV10 was off by 0.33 eV on average (15% of their mean size), and too high in 4. On the same structures the error was 0.34 eV (15%) in HSE06-D3(BJ), 0.43 eV (19%) in rev-vdW-DF2, 0.49 eV (21%) in RPBE. Of 8 differences over 0.3 eV between those cases, r²SCAN+rVV10 had the right sign in 8, and was off by 0.63 eV (39%) on average. Most of the references rest on desorption peaks with an assumed prefactor, and are uncertain by about 15%. The largest misses, on diamond, are each for one mechanism. RPBE has no dispersion term, so can put a state that dispersion binds, as it does a large adsorbed molecule, far too high. The methods' agreement is therefore also counted without it."], "members": [{"member": "Si", "r²SCAN+rVV10": 1.72, "HSE06-D3(BJ)": 1.77, "rev-vdW-DF2": 1.54, "RPBE": 1.43}, {"member": "Si₀.₅Ge₀.₅", "note": "No saddle was found.", "r²SCAN+rVV10": 1.75, "HSE06-D3(BJ)": 1.81, "rev-vdW-DF2": 1.56, "RPBE": 1.42}, {"member": "Si₀.₇₅Ge₀.₂₅", "r²SCAN+rVV10": 1.73, "HSE06-D3(BJ)": 1.79, "rev-vdW-DF2": 1.54, "RPBE": 1.42}], "agreement": {"margin": 0.03, "all methods but RPBE": {"on_each_member's_sign": {"agree": 3, "disagree": 0}, "on_each_pair's_order": {"agree": 0, "disagree": 0, "too_close_to_tell": 3}}, "all methods": {"on_each_member's_sign": {"agree": 3, "disagree": 0}, "on_each_pair's_order": {"agree": 0, "disagree": 0, "too_close_to_tell": 3}}, "HSE06-D3(BJ) against r²SCAN+rVV10": {"on_each_member's_sign": {"agree": 3, "disagree": 0}, "on_each_pair's_order": {"agree": 0, "disagree": 0, "too_close_to_tell": 3}, "mean_difference": 0.0567, "mean_absolute_difference_as_percent_of_the_mean_size": 3.3, "mean_absolute_difference_in_changes_between_members_as_percent_of_their_mean_size": null}, "rev-vdW-DF2 against r²SCAN+rVV10": {"on_each_member's_sign": {"agree": 3, "disagree": 0}, "on_each_pair's_order": {"agree": 0, "disagree": 0, "too_close_to_tell": 3}, "mean_difference": -0.187, "mean_absolute_difference_as_percent_of_the_mean_size": 10.8, "mean_absolute_difference_in_changes_between_members_as_percent_of_their_mean_size": null}, "RPBE against r²SCAN+rVV10": {"on_each_member's_sign": {"agree": 3, "disagree": 0}, "on_each_pair's_order": {"agree": 0, "disagree": 0, "too_close_to_tell": 3}, "mean_difference": -0.31, "mean_absolute_difference_as_percent_of_the_mean_size": 17.9, "mean_absolute_difference_in_changes_between_members_as_percent_of_their_mean_size": null}}}, {"quantity": "the reaction energy, in eV", "methods_and_checks": ["Plane-wave PAW DFT on slabs in the DFT code, with no zero-point terms. A learned potential proposed the structures, r²SCAN+rVV10 converged them, and any other method is a single point on those. This sort of step missed our check against measurements. Against 6 measured barriers to the desorption of H₂ from Si, Ge and diamond, and of HCl and HBr from Ge, with zero-point terms added and the lowest of our mechanisms for each, r²SCAN+rVV10 was off by 0.33 eV on average (15% of their mean size), and too high in 4. On the same structures the error was 0.34 eV (15%) in HSE06-D3(BJ), 0.43 eV (19%) in rev-vdW-DF2, 0.49 eV (21%) in RPBE. Of 8 differences over 0.3 eV between those cases, r²SCAN+rVV10 had the right sign in 8, and was off by 0.63 eV (39%) on average. Most of the references rest on desorption peaks with an assumed prefactor, and are uncertain by about 15%. The largest misses, on diamond, are each for one mechanism. RPBE has no dispersion term, so can put a state that dispersion binds, as it does a large adsorbed molecule, far too high. The methods' agreement is therefore also counted without it."], "members": [{"member": "Si", "r²SCAN+rVV10": 1.72, "HSE06-D3(BJ)": 1.77, "rev-vdW-DF2": 1.54, "RPBE": 1.39}, {"member": "Si₀.₅Ge₀.₅", "r²SCAN+rVV10": 1.75, "HSE06-D3(BJ)": 1.81, "rev-vdW-DF2": 1.56, "RPBE": 1.42}, {"member": "Si₀.₇₅Ge₀.₂₅", "r²SCAN+rVV10": 1.73, "HSE06-D3(BJ)": 1.79, "rev-vdW-DF2": 1.54, "RPBE": 1.4}], "agreement": {"margin": 0.03, "all methods but RPBE": {"on_each_member's_sign": {"agree": 3, "disagree": 0}, "on_each_pair's_order": {"agree": 0, "disagree": 0, "too_close_to_tell": 3}}, "all methods": {"on_each_member's_sign": {"agree": 3, "disagree": 0}, "on_each_pair's_order": {"agree": 0, "disagree": 0, "too_close_to_tell": 3}}, "HSE06-D3(BJ) against r²SCAN+rVV10": {"on_each_member's_sign": {"agree": 3, "disagree": 0}, "on_each_pair's_order": {"agree": 0, "disagree": 0, "too_close_to_tell": 3}, "mean_difference": 0.0567, "mean_absolute_difference_as_percent_of_the_mean_size": 3.3, "mean_absolute_difference_in_changes_between_members_as_percent_of_their_mean_size": null}, "rev-vdW-DF2 against r²SCAN+rVV10": {"on_each_member's_sign": {"agree": 3, "disagree": 0}, "on_each_pair's_order": {"agree": 0, "disagree": 0, "too_close_to_tell": 3}, "mean_difference": -0.187, "mean_absolute_difference_as_percent_of_the_mean_size": 10.8, "mean_absolute_difference_in_changes_between_members_as_percent_of_their_mean_size": null}, "RPBE against r²SCAN+rVV10": {"on_each_member's_sign": {"agree": 3, "disagree": 0}, "on_each_pair's_order": {"agree": 0, "disagree": 0, "too_close_to_tell": 3}, "mean_difference": -0.33, "mean_absolute_difference_as_percent_of_the_mean_size": 19.0, "mean_absolute_difference_in_changes_between_members_as_percent_of_their_mean_size": null}}}]}